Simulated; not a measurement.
{"formula": "CdBeS2", "space_group": "Pna2_1", "property": "point defect", "of": {"defect": "Cd vacancy"}, "method": {"name": "r²SCAN supercell at one k-point, searched from several starting structures in PBEsol, corrected for its size, and set against HSE06's band edges", "program": "VASP 6.6.1, with our DFT code for the band edges and the permittivity, and pydefect 0.10.1 for the correction", "known_error": "This sort of defect wasn't checked systematically, but donors' levels deeper than 0.1 eV were 0.4 eV from measured ones on average, and anion vacancies' 0.6 eV, and localised holes were up to 0.8 eV too deep; formation energies were 0.5 eV off for Schottky and Frenkel pairs, nearly all in halides, and a like calculation of neutral oxygen vacancies was 0.8 eV off."}, "notes": ["Charges from +4 to −2 were calculated, in a supercell of 64 atoms whose images lie 11.8 Å apart. There, at one mean-value k-point, away from Γ, VASP relaxed 49 defect structures with PBEsol, and then, with r²SCAN, the best at each charge that the defect held. A relaxation stops, often at its first step in the second functional, once it is predicted to gain under 4 meV more in the first or 8 meV in the second, and that gain is counted. One that runs out of steps may have up to 50 meV left. The size correction (after Kumagai and Oba) uses a static permittivity of 8.5 to 9.1 by axis.", "At a charge of 0 or above, the vacancy's holes can bond the anions around it in many ways. So further starting structures brought those anions together, or moved one towards the empty site. The most promising new structures, if any, were also relaxed in r²SCAN, and count where it finds them clearly lower. A still lower one isn't ruled out.", "The remaining notes are on the crystal's structure and ground state.", "The gap in r²SCAN is typically 20 to 30% too narrow, by our tests."], "caution": "Some of these results are doubtful; see the notes after them.", "values": {"host_band_gap_eV": 3.6, "stable_charges": [2, -1, -2], "further_charges_may_be_stable": true, "transition_levels": [{"charges": "+2/-1", "above_valence_band_eV": null, "below_conduction_band_eV": null}, {"charges": "-1/-2", "above_valence_band_eV": 1.38, "below_conduction_band_eV": 2.22, "kind": "hole localised at the defect"}], "formation_energy_with_fermi_level_at_valence_band_top_eV": {"+4": 1.26, "+2": 0.8, "+1": 1.65, "0": 2.48, "-1": 3.29, "-2": 4.67}, "formation_energy_with_fermi_level_in_mid_gap_eV": 1.08, "growth_for_these_energies": {"favours_the_defect": "most", "chemical_potentials_from_elements_at_0_K_eV": {"Cd": -1.62}, "in_equilibrium_with": ["the phases into which the crystal would decompose, in its place", "elemental S", "solid CdS from the Materials Project"]}, "opposite_growth": {"chemical_potentials_from_elements_at_0_K_eV": {"Cd": 0.0}, "in_equilibrium_with": ["the phases into which the crystal would decompose, in its place", "elemental Cd"], "adds_to_formation_energy_eV": 1.62}, "unpaired_electrons": {"+2": 0, "-1": 1, "-2": 0}, "capture_of_a_carrier": {"charge_before": -1, "captures": "electron", "zero_phonon_line_eV": 2.22, "relaxation_energy_eV": 0.43, "mean_phonon_energy_meV": 51, "huang_rhys_factor": 8.4, "classical_barrier_to_nonradiative_capture_eV": 1.87, "emission_peak_if_radiative_eV": 1.79, "emission_width_at_300_K_eV": 0.4}}, "structure": {"cell": {"a": 6.443, "b": 7.657, "c": 6.196}, "sites": [["Cd", "4a", 0.0892, 0.1223, 0], ["Be", "4a", 0.0707, 0.6257, 0.0008], ["S", "4a", 0.0502, 0.596, 0.6592], ["S", "4a", 0.1111, 0.1543, 0.5927]], "relaxed_in": "r²SCAN", "starting_structure": "a calculated one from the Alexandria database"}, "ground_state": {"method": "r²SCAN", "program": "our DFT code", "energy_above_hull_meV_per_atom": 31, "magnetic_order": "none"}, "notes_on_the_results": {"notes": ["Aligned by the mean electrostatic potential, HSE06's valence-band top lies 0.41 eV below r²SCAN's, and its conduction-band bottom 0.13 eV above r²SCAN's, whose gap is 3.05 eV with the supercell's settings. Unless it is said below, a deep level stays put while those edges move, so its depth changes by that edge's shift.", "The level (+2/−1) isn't settled, since if the localised hole comes out too deep, it comes out too near the valence band. The crossing (+2/−2) doesn't depend on that, and lies 0.97 eV above the valence-band top. At the level (−1/−2) the hole is localised on a single S (one with 2 Be and 1 Cd neighbours). Its energy is taken from the orbital that it empties, in the distorted cell with that orbital filled, since r²SCAN would spread it out, and moves with the valence-band top from r²SCAN to HSE06.", "At a charge of −2, its 4 nearest S (at first 2.54 Å away) move about 0.1 Å inwards. At a charge of +2, one S atom nearby moves 2.3 Å, into the empty site, and then has 2 S at 2.07 to 2.13 Å. At a charge of −1 the defect has the localised hole. 71% of its orbital is on one S, with 6% on another S nearby. The first S's 2 bonds to Be, of 2.05 Å, lengthen by 0.11 Å, and its bond to Cd, of 2.46 Å, lengthens by 0.10 Å.", "At a charge of 0 it or the atoms near it can rearrange, but the best such structure that was found misses being stable by 0.01 eV where it comes nearest: one S atom nearby moves 1.4 Å towards the site, and then has 1 S at 2.13 Å, 1 Be at 2.28 Å and 1 Cd at 2.58 Å.", "These energies put the crystal 31 meV per atom above its competing phases of other formulas, so it is taken as level with them, which narrows the chemical potentials' range or fixes them.", "At a charge of −1 the defect can capture an electron from the conduction-band bottom, which frees 2.22 eV. The atoms then move, by 2.7 amu^½ Å in mass-weighted distance, and give 0.43 eV to phonons, so the emission peaks at 1.79 eV. Of that relaxation, 0.12 eV is the correction for the cell's size, mostly for the ions' polarisation beyond it. The motion and its forces are only those within the cell. By the forces that set off that motion, the phonons' mean energy is 51 meV, and so the Huang–Rhys factor is 8.4. That makes the band 0.35 eV wide at half its height in the cold, and 0.40 eV at 300 K. The two states' parabolas cross 1.9 eV up, which is the classical barrier to capture without light. Any error in HSE06's gap passes into these energies. Stiff modes rule the phonons' mean energy, so the Huang–Rhys factor is a lower bound. In our tests in GaN, this method's emission peaks were 0.15 to 0.9 eV too low.", "These numbers aren't settled, and are only for information. Counted from the valence-band top, the runs put the level (+2/−1) at 0.83 eV.", "With the Fermi level less than 1.26 eV below the conduction-band bottom its energy is below zero, so it would form until it had pushed the Fermi level back.", "The size correction reaches 2.3 eV, so the energy at a charge of +4 is less sure. Only the nearest neighbours are listed, so longer bonds may be left out. HSE06 often makes so wide a gap too narrow, by a few tenths of an eV or, in the widest, by over 2 eV, so levels may lie further from one edge or both than is given, and one just inside the true gap may be missed. The edges' error also passes into the formation energies of charged states, and of those with a shallow or localised carrier."]}, "run_times": {"this_property": ["Our DFT code, r²SCAN single point (16 atoms, 36 k-points): 12 s on 4 vCPUs (AMD EPYC).", "Our DFT code, HSE06 single point (16 atoms, 3×3×3 k-mesh): 41 s on 16 vCPUs (AMD EPYC).", "Our DFT code, r²SCAN single point with band energies (16 atoms, 64 k-points, bands at 4 k-points): 17 s on 4 vCPUs (AMD EPYC).", "Our DFT code, r²SCAN DFPT Γ-point phonons, permittivity and Born charges with their ground state (16 atoms, 36 k-points, further k-points of its own for the field's response): 2.8 min on 4 vCPUs (Intel Xeon 6975P-C).", "pydefect, finite-size charge corrections, 52 runs: 1 to 4 s each on 4 vCPUs (AMD EPYC), summing to 2.0 min.", "Its runs, timed or not, include those on the perfect crystal, and any on an element, but not those behind its hull of competing phases."]}}